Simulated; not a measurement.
{"fragment": "C2", "formula": "C2", "covered_by": "Al*, 16 in the cell, or 15.8 a nm²", "face": "RhAl(110)", "about": "Part of a network of reactions for the thermal atomic layer deposition of RhAl on itself. The slab was cut from the crystal at rev-vdW-DF2's lattice (a = 2.990 Å), and is 6.4 Å thick, with its lowest 50% of atoms held and Al and Rh outermost. In rev-vdW-DF2 it had the lowest surface energy of 8 endings of 5 low-index faces that aren't polar, each in its smallest cell, at chemical potentials midway between those of the film's equilibria with its two neighbouring solids. In rev-vdW-DF2's tests of this slab with Cl, CO and an adatom, a finer k-mesh than the energies' moved an energy of adsorption by up to 0.04 eV (2.3%), a wider cell (where the site was the same) by 0.009 eV (0.5%), and more held layers by 0.06 eV (3.7%), where the percentages are of those energies' mean size.", "method": "Plane-wave PAW DFT in our DFT code. rev-vdW-DF2 made the structures and vibrations, from starts that learned potentials proposed, and r²SCAN+rVV10, optB88-vdW and RPBE are single points on those structures. optB88-vdW is close kin to rev-vdW-DF2, so their agreement shows little. RPBE has no dispersion, so it binds large fragments too weakly, to the slab and to each other. A star marks what is adsorbed. Energies are electronic, with no zero-point energy unless they say so. PET-MAD ran with D3 dispersion. The slab is Al32Rh32, with its lowest 32 atoms held, in a cell of 1.01 nm² by 22.5 Å, with a dipole correction. Its k-mesh is 2×2 shifted for structures and 3×3 for energies, which are extrapolated from a Gaussian smearing of 0.2 eV. Each energy had a search for lower electronic states. rev-vdW-DF2's also tested for a magnet, and the other methods have spin only where it found one. In a bond or a structure the slab's atoms are marked (s) and the layer's (l), and z is from the slab's highest atom under the layer alone. Atoms count as bonded within 1.22 times the sum of their covalent radii plus 0.1 Å, and hollows of different stacking aren't told apart. Wavenumbers are with the slab held still, so by the reduced mass the stretch of a bond to one of its atoms is too low, by up to about half where that atom is much the lighter. The layer is held still too, so the stretch of a heavy atom's bond to one of its light atoms can be several times too low. The layer serves as the surface. Its atoms stay near their places in the lowest arrangement found in which all touch the slab, and none of the slab's moves by over about 1.8 Å. Each energy is taken against that layer alone. Whatever the equation names is added to the whole layer. Whether such a layer would form, or last at a process's temperature, isn't tested here.", "the_layer_alone_in_rev-vdW-DF2": {"copies_by_their_bonds": {"Al to 1 Al and 1 Rh": 4, "Al to 1 Al and 2 Rh": 4, "Al to 2 Al and 1 Rh": 4, "Al to 2 Al": 2, "Al to 2 Al and 2 Rh": 2}, "contacts_of_bonding_length_between_copies": {"Al–Al": 48}}, "known_errors": ["Against 9 binding energies of H, O and small molecules on Ru, Rh and Ir, derived from measurements, the mean absolute error was 0.33 eV (29% of the mean size) in rev-vdW-DF2, 0.49 (43%) in r²SCAN+rVV10, 0.33 (29%) in optB88-vdW and 0.29 (25%) in RPBE. In rev-vdW-DF2, all of them were too strong. RPBE's error is mostly that of NH₃ and two alkanes, which it binds too weakly or not at all. In rev-vdW-DF2, 7 differences between them of over 0.2 eV (0.61 on average) were 25% off, and 100% had the right sign. So rev-vdW-DF2 missed our pass mark (0.2 eV and 25%, with differences under 50% off and 85% right in sign). Trends between faces are barely tested. No measured case had a halogen, a precursor or a large ligand, or was on Mo or a compound.", "No measured case had B, Si, P, a bare cluster or a C–C scission, and the error in an energy of formation grows with each atom.", "That check is of clean faces. Among spectators only two values were checked, water's binding among O on Ru and CO's barrier to burning among O on Rh (with 0.44 of a layer, against the measured 0.5), and the mean absolute error was 0.18 eV (20% of the mean size) in rev-vdW-DF2, 0.33 (37%) in r²SCAN+rVV10, 0.18 (21%) in optB88-vdW and 0.27 (30%) in RPBE. These are too few for a pass.", "A lower arrangement may exist. A fragment that is no step's reactant has seldom had such a start.", "Of 161 random states and tops on covered faces, a search twice as long from another seed found one lower by over 0.1 eV for 29 (18%), by 1.12 eV at most, and only a higher one for 25. It found one for 1 of the 2 that had none.", "In 14 random cases with no spin in the narrower cells, VASP's r²SCAN+rVV10 gave the saddles' heights over their two ends within 0.008 eV of this program's on average (1.0% of their mean size), and 0.04 eV at worst."], "search": "The learned potential PET-MAD relaxed 40 starts, and then 16 changes to the lowest. Another learned potential relaxed the lowest again, with more starts. DFT relaxed 4 of the proposed structures.", "reaction": "2 CH4(g) → C2* + 4 H2(g)", "its_energy_eV": {"covered": {"rev-vdW-DF2": 4.23, "r²SCAN+rVV10": 4.71, "optB88-vdW": 4.06, "RPBE": 4.74, "range": "0.68 eV, 15% of their mean size (0.65 eV without RPBE)", "signs": "agree"}, "clean": {"rev-vdW-DF2": 3.74, "r²SCAN+rVV10": 3.96, "optB88-vdW": 3.74, "RPBE": 4.37}}, "rise_from_the_clean_face_eV": {"rev-vdW-DF2": 0.49, "r²SCAN+rVV10": 0.75, "optB88-vdW": 0.32, "RPBE": 0.38, "range": "0.43 eV, 89% of their mean size (0.43 eV without RPBE)", "signs": "agree"}, "in_rev-vdW-DF2": {"bonded": "C to 3 Al (×2)", "bonded_on_the_clean_face": "C to 2 Al and 1 Rh (×2)", "bonds_to_the_slab_Å": {"C1–Al(l)": [2.03, 2.15, 2.18], "C2–Al(l)": [1.99, 2.28, 2.42]}, "own_bonds_Å": {"C1–C2": 1.29}, "bader_charge_e": "not given, as its basins were doubtful", "work_function_eV": {"the_layer_alone": 4.21, "with_it": 4.27}, "wavenumbers_cm-1": "218 295 337 352 440 1600", "structure_Å": "C1 0.00 0.00 3.76; C2 1.25 0.32 3.84; Al(l) 0.93 -1.34 2.32; Al(l) -1.78 -0.59 3.00; Al(l) -0.03 1.24 2.01; Al(l) 2.97 0.56 2.86"}, "doubts": ["Some of these results are doubtful; see the notes after them."], "notes_on_the_results": {"doubts": ["C2* moves distant atoms of the slab or the layer by up to 0.62 Å, so its energy may include a change of the face itself."]}, "run_times": ["a search for a fragment's layers with the learned potential PET-MAD (84 atoms): 952 s on 16 vCPUs (AMD EPYC).", "anneals by molecular dynamics, and relaxations with a learned potential, and not DFT (80 atoms): 127 s on one shared H100.", "relaxations with a learned potential, and not DFT, 2 runs (80 to 82 atoms): 1 to 8 s each on one shared H100.", "rev-vdW-DF2 relaxation of a slab in our DFT code, 7 runs (80 to 82 atoms): 39 to 243 s each on 16 vCPUs (AMD EPYC, Intel Xeon).", "rev-vdW-DF2 single point on a slab in our DFT code, with a search for lower electronic states, 3 runs (80 to 82 atoms): 15 to 218 s each on 16 vCPUs (AMD EPYC).", "a search for a fragment's poses with the learned potential PET-MAD (82 atoms): 238 s on 16 vCPUs (Intel Xeon).", "r²SCAN+rVV10 single point on a slab in our DFT code, with a search for lower electronic states, 2 runs (80 to 82 atoms): 120 to 132 s each on 16 vCPUs (AMD EPYC).", "optB88-vdW single point on a slab in our DFT code, with a search for lower electronic states, 2 runs (80 to 82 atoms): 33 to 41 s each on 16 vCPUs (AMD EPYC).", "RPBE single point on a slab in our DFT code, with a search for lower electronic states, 2 runs (80 to 82 atoms): 28 s each on 16 vCPUs (AMD EPYC).", "rev-vdW-DF2 force constants of an adsorbate by finite differences in our DFT code (82 atoms): 135 s on 16 vCPUs (AMD EPYC)."]}